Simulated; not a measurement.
{"formula": "CsI4", "space_group": "P2_1/c", "property": "electric field gradients and quadrupole couplings", "method": {"name": "r²SCAN+rVV10", "program": "dft", "known_error": "In our tests on 74 crystals, 83 quadrupole couplings of various elements lay typically 10% from the measured ones, and within 25% four times in five, though small ones can be far off."}, "notes": ["The gradients are for atoms at rest. Vzz is the tensor's principal value of largest size. A coupling is the size of eQVzz/h, for the isotope's tabulated quadrupole moment Q (Stone, IAEA, INDC(NDS)-0833, 2021). A site's number counts its element's sites in the structure's order.", "Spin–orbit coupling is left out, which can move the gradients at and beside I. In our tests it moved some heavy elements' by next to nothing, and Bi's in Bi₂Se₃ by over half.", "The remaining notes are on the crystal's structure and ground state.", "The gap of a halide in r²SCAN+rVV10 is typically 25 to 35% too narrow, by our tests.", "With spin–orbit coupling a gap in r²SCAN+rVV10 is usually too narrow, so it needn't be nearer the real one than the gap without."], "caution": "Some of these results are doubtful; see the notes after them.", "structure": {"cell": {"a": 10.138, "b": 8.904, "c": 11.125, "beta": 114.7}, "sites": [["Cs", "4e", 0.2244, 0.125, 0.3103], ["I", "4e", 0.0487, 0.6459, 0.9936], ["I", "4e", 0.172, 0.5175, 0.4547], ["I", "4e", 0.3815, 0.7097, 0.3928], ["I", "4e", 0.4409, 0.0963, 0.6833]], "relaxed_in": "r²SCAN+rVV10", "starting_structure": "a calculated one from the Materials Project"}, "values": {"sites": {"Cs": {"Vzz_1e21_V_per_m2": -2.0, "asymmetry": 0.25, "isotope": "133Cs", "quadrupole_coupling_size_MHz": 0.166, "highest_NQR_line_MHz": 0.035}, "I1": {"Vzz_1e21_V_per_m2": 119, "asymmetry": 0.05, "Vzz_axis": "towards a neighbouring I", "isotope": "127I", "quadrupole_coupling_size_MHz": 1973, "highest_NQR_line_MHz": 591}, "I2": {"Vzz_1e21_V_per_m2": 39.6, "asymmetry": 0.88, "Vzz_axis": "towards a neighbouring I", "isotope": "127I", "quadrupole_coupling_size_MHz": 659, "highest_NQR_line_MHz": 178}, "I3": {"Vzz_1e21_V_per_m2": 139, "asymmetry": 0.03, "Vzz_axis": "towards a neighbouring I", "isotope": "127I", "quadrupole_coupling_size_MHz": 2310, "highest_NQR_line_MHz": 693}, "I4": {"Vzz_1e21_V_per_m2": 84.7, "asymmetry": 0.08, "Vzz_axis": "towards a neighbouring I", "isotope": "127I", "quadrupole_coupling_size_MHz": 1409, "highest_NQR_line_MHz": 422}}}, "ground_state": {"method": "r²SCAN+rVV10", "program": "dft", "energy_above_hull_meV_per_atom": 0, "magnetic_order": "none"}, "notes_on_the_results": {"notes": ["By Löwdin's projections, I1's p orbital along the axis of Vzz holds 1.17 electrons, and the two across it 1.91 each on average; I3's p orbital along the axis of Vzz holds 1.08 electrons, and the two across it 1.93 each on average; I4's p orbital along the axis of Vzz holds 1.35 electrons, and the two across it 1.89 each on average. These counts move charge from anions to cations, so they compare only between sites with like neighbours, and to about 0.03 electron. In our tests such counts followed large changes of a gradient, but not always those of about 10%.", "Where the asymmetry is near 1, Vzz's sign and axis say little.", "The remaining notes are on the crystal's structure and ground state.", "The ground state's band edges weren't searched for again with spin–orbit coupling, so its gap with that may be too wide."]}, "run_times": {"this_property": ["r²SCAN+rVV10 single point with electric field gradients (20 atoms, 60 k-points): 30 s on 16 vCPUs (AMD EPYC).", "r²SCAN+rVV10 single point (20 atoms, 60 k-points): 67 s on 16 vCPUs (AMD EPYC).", "Together these used 26 vCPU-minutes."]}}